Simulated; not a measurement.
{"formula": "Bi14O16(SeO4)5", "space_group": "C2", "property": "piezoelectric response", "method": {"name": "r²SCAN, from the Berry phases and stresses of strained cells, the Born charges and the vibrations at Γ, at 0 K", "program": "dft", "known_error": "In our tests of r²SCAN on three crystals like wurtzite, d₃₃ was 2 to 20% from the measured one, and a soft crystal's coefficients, or those whose electrons' and atoms' parts largely cancel, can be much further off."}, "notes": ["The coefficients are the independent ones of one domain, in Voigt's notation, with x along a and y in the plane of a and b. e is for a held strain, and d for a free crystal. Both change sign in the inverted crystal.", "The values leave out spin–orbit coupling.", "The remaining notes are on the crystal's structure and ground state.", "With spin–orbit coupling a gap in r²SCAN is usually too narrow, so it needn't be nearer the real one than the gap without."], "caution": "The crystal's structure or ground state is in some doubt; see the notes after the results.", "structure": {"cell": {"a": 35.095, "b": 5.72, "c": 8.316, "beta": 101.44}, "sites": [["Bi", "4c", 0.0262, 0.0028, 0.3217], ["Bi", "4c", 0.0513, 0.499, 0.6129], ["Bi", "4c", 0.1021, 0.4945, 0.2621], ["Bi", "4c", 0.1314, 0.9895, 0.5538], ["Bi", "4c", 0.1788, 0.0031, 0.2172], ["Bi", "4c", 0.2107, 0.5707, 0.5323], ["Bi", "4c", 0.2441, 0, 0.8178], ["Se", "2a", 0, 0.4949, 0], ["Se", "4c", 0.0796, 0.0038, 0.938], ["Se", "4c", 0.1682, 0.5238, 0.893], ["O", "2b", 0, 0.2317, 0.5], ["O", "2b", 0, 0.7249, 0.5], ["O", "4c", 0.0132, 0.3366, 0.8538], ["O", "4c", 0.0356, 0.6575, 0.1016], ["O", "4c", 0.0443, 0.8658, 0.8116], ["O", "4c", 0.0669, 0.1319, 0.0991], ["O", "4c", 0.0732, 0.2731, 0.4307], ["O", "4c", 0.0778, 0.7592, 0.4444], ["O", "4c", 0.0967, 0.1939, 0.823], ["O", "4c", 0.1139, 0.8183, 0.0203], ["O", "4c", 0.1344, 0.5819, 0.7304], ["O", "4c", 0.1479, 0.2227, 0.3695], ["O", "4c", 0.1519, 0.7395, 0.3828], ["O", "4c", 0.1575, 0.4089, 0.0602], ["O", "4c", 0.1938, 0.7643, 0.9525], ["O", "4c", 0.1997, 0.9244, 0.6181], ["O", "4c", 0.1992, 0.3426, 0.8296], ["O", "4c", 0.2295, 0.7376, 0.3308], ["O", "4c", 0.232, 0.2197, 0.3066]], "relaxed_in": "r²SCAN", "starting_structure": "a guess, made by putting other elements into another crystal's structure, and relaxing or resizing it with learned potentials"}, "values": {"largest_longitudinal_e_C_per_m2": 0.7, "largest_longitudinal_d_pC_per_N": 8.0, "largest_shear_d_pC_per_N": 11.6, "size_of_hydrostatic_d_pC_per_N": 2.3, "largest_longitudinal_g_mV_m_per_N": 25.8, "largest_thickness_coupling_k2_percent": 1.2, "largest_shear_thickness_coupling_k2_percent": 1.3, "largest_clamped_film_e31f_C_per_m2": 0.5, "largest_harvesting_figure_GPa": 1.0, "e_C_per_m2": {"e14": 0.05, "e16": 0.21, "e21": -0.05, "e22": 0.7, "e23": -0.01, "e25": 0.16, "e34": -0.21, "e36": -0.05}, "d_pC_per_N": {"d14": 1.9, "d16": 7.7, "d21": -2.5, "d22": 8.0, "d23": -3.3, "d25": 6.0, "d34": -6.5, "d36": -1.9}, "elastic_constants_GPa": {"C11": 134, "C12": 52.2, "C13": 56.7, "C22": 127, "C23": 55.0, "C33": 106, "C44": 32.2, "C55": 36.9, "C66": 27.7, "C15": 7.9, "C25": -2.4, "C35": 5.8, "C46": -0.7}}, "ground_state": {"method": "r²SCAN", "program": "dft", "energy_above_hull_meV_per_atom": 0, "magnetic_order": "none"}, "notes_on_the_results": {"notes": ["The longitudinal e is largest in size along b, at +0.70 C/m². Of that, −0.08 comes from the electrons with the atoms held, and +0.78 from the atoms' shifts.", "A plate's most nearly longitudinal thickness vibration has a coupling k² of up to 1.2%, with the plate's normal along b. Along it, the static permittivity with the cell held is 34.5, and the stiffness against stretching is 127 GPa. A shear thickness vibration's k² is up to 1.3%, with the normal along (x, y, z) = (−0.19, 0.82, 0.53). Its motion is along (x, y, z) = (−0.23, −0.52, 0.82), with an e of 0.33 C/m² in size and a stiffness at zero field of 29.6 GPa. The static permittivity along that normal is 31.2.", "In a film that its substrate holds in the plane, the transverse coefficient e₃₁,f, which is the charge on its faces for a stretch in the plane, is up to 0.50 C/m² in size, with the film's normal along b. With that normal, e₃₁,f is −0.50 C/m² for a stretch along (x, y, z) = (0.73, 0.00, −0.69), against −0.15 for one across that. Of the −0.50, +0.04 comes from the electrons with the atoms held, and −0.54 from the atoms' shifts, to which the vibration at 69 cm⁻¹ (63% Bi, 21% O and 16% Se, by kinetic energy) gives −0.50. The harvesting figure e₃₁,f²/ε is up to 1.0 GPa, with the normal along (x, y, z) = (−0.17, 0.47, 0.86), where e₃₁,f is 0.48 C/m² in size and the film's relative permittivity is 25.3.", "In size, the largest longitudinal d is 8.0 pC/N, along b. The largest voltage coefficient g of a plate with electrodes on its faces, which is d over the free crystal's permittivity, both along its normal, is 25.8 mV m/N, along b. The largest shear coefficient of any cut is 11.6 pC/N in size, with the field along (x, y, z) = (−0.39, 0.81, 0.44), and the shear in a plane that contains the field. The hydrostatic coefficient, which is the polarisation that an equal pressure on all sides gives, is 2.3 pC/N in size. For a field along the polar axis, in whichever sense gives the larger result, the least of the three principal strain coefficients is −5.9 pC/N.", "The remaining notes are on the crystal's structure and ground state.", "The ground state's band edges weren't searched for again with spin–orbit coupling, so its gap with that may be too wide.", "Without spin–orbit coupling, a wide gap in r²SCAN of an oxide of Bi is typically within about 10% of the measured edge of absorption."]}, "run_times": {"this_property": ["r²SCAN DFPT Γ-point phonons, permittivity and Born charges with their ground state (55 atoms, 15 k-points, further k-points of its own for the field's response): 10 min on 16 vCPUs (AMD EPYC).", "r²SCAN DFPT Γ-point phonons with their ground state (55 atoms, 60 k-points): 51 min on 16 vCPUs (AMD EPYC).", "r²SCAN single point with Berry-phase polarisation, 9 runs (55 atoms, 75 k-points): 2.2 to 8.3 min each on 16 vCPUs (Intel Xeon), summing to 35 min.", "Together these used 26 vCPU-hours."]}}